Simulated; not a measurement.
{"formula": "BaYPdSe3", "space_group": "Pnma", "property": "band gap", "method": {"name": "HSE06, without phonons or spin–orbit coupling", "program": "dft", "known_error": "In our tests HSE06 closed several narrow gaps, of up to 0.3 eV, and an optical one of 0.75 eV. A zero can also be false where the real crystal has a lower symmetry."}, "notes": ["The calculation keeps the crystal's symmetry, so it could miss a gap that needs orbitals or charges to order, or atoms to pair."], "structure": {"cell": {"a": 14.128, "b": 4.212, "c": 10.764}, "sites": [["Ba", "4c", 0.2298, 0.25, 0.0435], ["Y", "4c", 0.0247, 0.25, 0.3325], ["Pd", "4c", 0.0067, 0.25, 0.9175], ["Se", "4c", 0.0989, 0.25, 0.5768], ["Se", "4c", 0.3508, 0.25, 0.7581], ["Se", "4c", 0.4052, 0.25, 0.3809]], "relaxed_in": "r²SCAN+rVV10", "starting_structure": "a calculated one from the Open Quantum Materials Database"}, "values": {"band_gap_eV": 0.0}, "ground_state": {"method": "r²SCAN+rVV10", "program": "dft", "energy_above_hull_meV_per_atom": 48, "band_gap_eV": 0.0, "magnetic_order": "none"}, "run_times": {"this_property": ["HSE06 single point with band energies (24 atoms, 24 k-points, bands at 7 k-points): 86 s on 32 vCPUs (Intel Xeon).", "HSE06 single point (24 atoms, 24 k-points): 54 s on 32 vCPUs (Intel Xeon).", "Together these used 75 vCPU-minutes."]}}